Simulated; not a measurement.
{"material": "amorphous Hf₆₀Sc₃₀Al₁₀ oxynitride with 31% N", "family": "amorphous high-κ oxides", "design": {"base": "Hf", "second": "Al", "second_percent": 10, "third": "Sc", "third_percent": 30, "fourth": null, "fourth_percent": 0, "nitrogen": 31}, "nominal_atomic_percent": {"Al": 3.91, "Hf": 23.45, "N": 18.88, "O": 42.03, "Sc": 11.73}, "method": "One cell of this glass, which learned potentials quenched from the melt and DFT then relaxed. One cell's values scatter about the glass's. Springs kept the hot anions from pairing. So fast a quench leaves more disorder than a real glass has, and the composition may really crystallise or unmix. VASP then calculated the cells in r²SCAN+rVV10 at one k-point, without spin. A cell counts as relaxed if no force is over 0.15 eV/Å. A learned potential proposes how the ions follow a strain or a field, and directions in which it slides are pinned. That can leave one cell's modulus a fifth too high. The moduli are Voigt's averages, an upper bound. Neighbours are counted within 1.32 times the cation's usual distance to its three nearest anions, and their means are over the cations. The mean bond length averages each kind of bond's median. The formation energy is from the elements' crystals and molecules, whose runs had their own cutoff and k-meshes, with no correction. The electrons' responses are plain r²SCAN's. The spectrum is of independent electrons on a finer mesh, with the empty bands raised by HSE06's shift. Tauc's line is fitted where α is 30,000 to 200,000 per cm, and no gap is given where it ends well below the cells' lowest transitions. The index is at 633 nm, from ε∞ in a finite field, with that spectrum's dispersion.", "check_against_measurements": {"summary": "Against measurements on dense films and bulk glasses of oxides and oxynitrides, this method's mean error, and its root-mean-square error in a change, were: density 1% low and 5% (45 cases); Young's modulus 18% low and 21% (29 cases); index 1% high and 3% (34 cases); dielectric constant κ 3% low and 37% (76 cases); Tauc gap 13% low and 23% (31 cases, and 1 with no value). Over amorphous materials of all sorts, they were 1% high and 2% for 50 bond lengths, and 1% high and 13% for 53 coordination numbers. No formation energy or thermal conductivity was compared.", "properties": {"density": {"bar": "met", "least_change_taken_as_resolved": "12%"}, "Young's modulus": {"bar": "missed, with an error in a change of 21% (23% among films), against a bar of 11% and 64% for predicting no change", "least_change_taken_as_resolved": "26%"}, "refractive index": {"bar": "missed, with an error in a change of 4.1% among films, against a bar of 3.5% and 19% for predicting no change", "least_change_taken_as_resolved": "7%"}, "dielectric constant κ": {"bar": "missed, with an error in a change of 37% (45% among films), against a bar of 15% and 90% for predicting no change", "least_change_taken_as_resolved": "57%"}, "Tauc gap": {"bar": "missed, with an error in a change of 23%, against a bar of 9% and 39% for predicting no change", "least_change_taken_as_resolved": "26%"}, "mean bond length": {"bar": "missed, with an error in a change of 2.7% among films, against a bar of 2% and 22% for predicting no change", "least_change_taken_as_resolved": "4%"}, "mean coordination number": {"bar": "missed, with an error in a change of 13% (15% among films), against a bar of 10% and 69% for predicting no change", "least_change_taken_as_resolved": "17%"}}}, "atoms_in_the_cell": {"Al": 3, "Hf": 24, "N": 19, "O": 42, "Sc": 12}, "density_g_per_cm3": 8.061, "youngs_modulus_gpa": 170.457, "mean_coordination": 6.051, "mean_bond_length_angstrom": 2.136, "formation_energy_ev_per_atom": -3.07, "bulk_modulus_gpa": 129.596, "shear_modulus_gpa": 66.544, "failures": [], "structure_from_the_learned_potential": {"cubic_cell_side_angstrom": 10.655, "positions_angstrom": {"Al": [[3.488, 10.405, 5.064], [0.443, 9.533, 6.11], [1.037, 5.03, 9.524]], "Hf": [[0.299, 6.752, 3.788], [4.124, 6.656, 8.879], [9.044, 5.32, 1.199], [0.418, 10.36, 3.239], [1.113, 7.655, 0.511], [3.142, 2.46, 3.071], [5.461, 0.514, 2.05], [6.017, 5.858, 1.078], [0.245, 3.16, 2.802], [5.886, 2.598, 4.625], [7.272, 7.199, 9.212], [6.726, 2.989, 9.543], [8.136, 5.262, 4.281], [8.091, 0.068, 4.269], [1.134, 1.811, 8.769], [9.182, 1.108, 0.54], [8.336, 8.544, 1.787], [5.928, 5.021, 6.774], [6.007, 7.955, 4.009], [8.571, 7.715, 5.85], [9.773, 10.068, 8.888], [2.855, 4.193, 5.784], [2.313, 0.132, 0.627], [8.078, 1.798, 7.025]], "N": [[6.762, 6.472, 5.575], [3.858, 5.702, 6.937], [4.941, 6.977, 2.55], [2.714, 8.901, 10.38], [9.412, 2.954, 1.325], [4.438, 8.836, 5.093], [6.691, 9.565, 2.794], [7.509, 3.641, 5.379], [2.838, 0.934, 9.299], [1.609, 3.063, 4.507], [7.182, 5.002, 2.578], [0.282, 0.583, 10.265], [10.02, 5.006, 3.095], [7.787, 6.986, 0.551], [8.532, 1.172, 9.013], [5.999, 5.791, 8.613], [10.338, 8.817, 4.532], [7.329, 4.337, 0.144], [9.819, 6.106, 5.53]], "O": [[1.894, 6.857, 2.212], [4.184, 8.344, 7.827], [0.0, 8.329, 9.532], [4.266, 1.093, 4.206], [6.928, 1.499, 0.498], [8.118, 7.447, 3.638], [7.238, 9.23, 5.455], [4.786, 3.193, 6.346], [2.214, 2.656, 7.12], [6.054, 1.08, 8.165], [2.219, 6.316, 9.628], [0.73, 0.111, 7.533], [4.187, 5.034, 0.781], [1.493, 1.287, 2.334], [9.731, 8.845, 7.164], [9.221, 10.475, 2.304], [10.117, 1.523, 3.939], [10.593, 5.748, 10.632], [7.187, 1.513, 3.268], [8.466, 9.683, 10.573], [2.143, 3.875, 1.957], [5.326, 7.436, 10.372], [2.138, 6.073, 4.727], [5.382, 10.098, 0.326], [8.734, 6.597, 7.92], [1.039, 9.425, 1.637], [1.559, 3.449, 9.879], [6.656, 0.972, 5.679], [1.663, 10.587, 5.012], [6.937, 8.988, 8.301], [7.557, 3.703, 7.861], [10.015, 2.767, 7.074], [4.061, 4.116, 4.126], [3.82, 0.105, 6.806], [5.288, 2.69, 2.565], [10.074, 7.452, 1.897], [1.616, 8.33, 6.889], [3.69, 10.07, 2.237], [3.686, 1.669, 1.13], [9.241, 0.496, 6.005], [0.452, 5.185, 7.898], [4.753, 3.183, 9.325]], "Sc": [[0.144, 7.187, 7.901], [6.755, 10.527, 9.655], [4.312, 8.526, 1.103], [4.128, 1.851, 7.846], [5.669, 9.704, 6.758], [0.537, 1.813, 5.708], [2.7, 9.669, 8.39], [3.338, 5.615, 2.692], [3.377, 3.353, 0.126], [3.229, 7.401, 5.97], [7.261, 3.087, 1.88], [9.334, 4.694, 7.067]]}}, "structure_relaxed_by_dft": {"cubic_cell_side_angstrom": 10.637, "positions_angstrom": {"Al": [[3.487, 10.376, 5.009], [0.471, 9.514, 6.091], [1.077, 5.032, 9.48]], "Hf": [[0.3, 6.766, 3.786], [4.14, 6.605, 9.041], [9.052, 5.266, 1.195], [0.411, 10.36, 3.218], [1.07, 7.651, 0.492], [3.136, 2.484, 3.065], [5.404, 0.54, 2.058], [6.02, 5.847, 0.974], [0.239, 3.143, 2.818], [5.842, 2.638, 4.617], [7.328, 7.249, 9.197], [6.794, 2.872, 9.55], [8.111, 5.25, 4.271], [8.028, 0.056, 4.258], [1.126, 1.813, 8.749], [9.148, 1.074, 0.569], [8.312, 8.497, 1.79], [5.92, 5.001, 6.856], [5.988, 7.9, 3.997], [8.555, 7.694, 5.883], [9.691, 10.06, 8.82], [2.871, 4.165, 5.856], [2.308, 0.127, 0.614], [8.05, 1.803, 6.975]], "N": [[6.746, 6.433, 5.604], [3.849, 5.645, 7.058], [4.92, 6.885, 2.525], [2.72, 8.849, 10.397], [9.398, 2.937, 1.326], [4.45, 8.801, 5.075], [6.637, 9.514, 2.764], [7.507, 3.609, 5.374], [2.815, 0.896, 9.278], [1.61, 3.083, 4.499], [7.155, 4.991, 2.568], [0.243, 0.59, 10.21], [10.005, 4.995, 3.097], [7.799, 6.917, 0.55], [8.436, 1.189, 9.009], [6.047, 5.84, 8.661], [10.339, 8.802, 4.506], [7.279, 4.272, 0.166], [9.818, 6.1, 5.521]], "O": [[1.887, 6.889, 2.211], [4.227, 8.322, 7.866], [10.559, 8.34, 9.53], [4.284, 1.095, 4.157], [6.925, 1.445, 0.542], [8.098, 7.423, 3.64], [7.219, 9.198, 5.425], [4.79, 3.174, 6.383], [2.21, 2.617, 7.095], [5.989, 0.937, 8.122], [2.014, 6.512, 9.358], [0.708, 0.127, 7.503], [4.123, 5.312, 0.224], [1.466, 1.326, 2.316], [9.779, 8.792, 7.14], [9.172, 10.444, 2.324], [10.073, 1.539, 3.935], [0.003, 5.684, 0.023], [7.08, 1.488, 3.257], [8.405, 9.639, 10.569], [2.295, 3.961, 1.941], [5.444, 7.594, 10.354], [2.201, 6.095, 4.733], [5.232, 10.169, 0.326], [8.762, 6.572, 7.911], [0.954, 9.438, 1.582], [1.686, 3.474, 9.819], [6.631, 0.982, 5.654], [1.662, 10.581, 4.981], [7.069, 9.023, 8.219], [7.537, 3.694, 7.867], [9.992, 2.729, 7.068], [4.082, 4.079, 4.196], [3.789, 0.089, 6.755], [5.241, 2.784, 2.501], [10.039, 7.404, 1.904], [1.659, 8.34, 6.869], [3.614, 10.031, 2.289], [3.664, 1.663, 1.149], [9.199, 0.458, 6.005], [0.431, 5.107, 7.873], [4.825, 3.069, 9.323]], "Sc": [[0.234, 7.152, 7.916], [6.678, 10.453, 9.675], [4.285, 8.511, 1.147], [4.126, 1.796, 7.842], [5.682, 9.73, 6.758], [0.557, 1.803, 5.711], [2.708, 9.608, 8.368], [3.27, 5.677, 2.873], [3.461, 3.394, 0.125], [3.308, 7.395, 6.081], [7.231, 3.079, 1.914], [9.315, 4.684, 7.052]]}}, "run_times": ["melt and quench on the learned potential PET-MAD-S 1.6 (with VASP's single points, to correct its pressure), 6 runs (97 to 102 atoms): 6,272 to 10,957 s each on 4 vCPUs (AMD EPYC).", "r²SCAN+rVV10 relaxation in VASP, 6 runs (97 to 102 atoms): 461 to 1,361 s each on 16 vCPUs (AMD EPYC, Intel Xeon).", "r²SCAN response to a field in VASP, 4 runs (97 to 102 atoms): 1,073 to 2,020 s each on 16 vCPUs (AMD EPYC, Intel Xeon).", "r²SCAN+rVV10 force constants in VASP, 4 runs (97 to 102 atoms): 679 to 1,096 s each on 16 vCPUs (AMD EPYC).", "r²SCAN+rVV10 elastic constants in VASP, 6 runs (97 to 102 atoms): 967 to 1,758 s each on 16 vCPUs (AMD EPYC, Intel Xeon).", "HSE06 levels in VASP, 4 runs (97 to 102 atoms): 186 to 407 s each on 16 vCPUs (Intel Xeon).", "r²SCAN optical spectrum in VASP, 4 runs (97 to 102 atoms): 547 to 1,031 s each on 16 vCPUs (AMD EPYC, Intel Xeon)."]}